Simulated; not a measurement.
{"formula": "TlCrGe2Cl8", "space_group": "P-3", "property": "relaxed structure and formation energy", "method": {"name": "r²SCAN+U+rVV10 (U = 1 eV on Cr)", "program": "our DFT code", "known_error": "On oxides and halides with a U in our tests, it missed measured formation enthalpies by 0.03 eV per atom and volumes by 2% on average. Its competing phases and elements may have used any of our builds. Put on one zero, their energies agreed within 0.13 meV per atom in nine of ten, but about one magnetic run in fifty ended in another state."}, "notes": ["A learned potential took the relaxation's first steps, and DFT finished it. No distortion of lower symmetry was looked for, except any that an order of spins or orbitals brings, so the crystal may be unstable against one.", "The values with spin–orbit coupling rest on a further run, with no atom moved and the spins started along c. All the others leave it out. In our tests on six compounds, our DFT code and VASP differed by 0.01 eV per atom on average in the coupling's effect on the formation energy.", "The hull is built from a list of measured and predicted phases of these elements, in the same method. Most of those were relaxed by a learned potential and then loosely by DFT, which in a few left the potential's cell as it was.", "The energies of the metals with a U, and of O₂, F₂ and Cl₂, each have a shift that is fitted to measured formation enthalpies.", "A label such as Cl1 counts that element's sites, in the structure's order.", "The formation energy is relative to hcp Tl, Cr's fitted energy, diamond Ge and Cl₂'s fitted energy.", "Our list of phases has no other structure of this formula, so none was compared.", "In our tests on five chlorides and bromides, the gap in r²SCAN with a U was up to 1.5 eV too narrow.", "r²SCAN+U+rVV10 can choose the wrong magnetic order, or give one to a crystal that really has none."], "caution": "Some of these results are doubtful; see the notes after them.", "structure": {"cell": {"a": 6.517, "c": 8.126}, "sites": [["Tl", "1a", 0, 0, 0], ["Cr", "1b", 0, 0, 0.5], ["Ge", "2d", "1/3", "2/3", 0.3334], ["Cl", "2d", "1/3", "2/3", 0.0571], ["Cl", "6g", 0.0743, 0.3222, 0.6697]], "relaxed_in": "r²SCAN+U+rVV10 (U = 1 eV on Cr)", "before_relaxation": {"source": "a calculated one from the Alexandria database", "space_group": "P-1", "cell": {"a": 6.745, "b": 6.783, "c": 8.407, "alpha": 89.84, "beta": 89.88, "gamma": 60.39}, "sites": [["Tl", "1a", 0, 0, 0], ["Cr", "1b", 0, 0, 0.5], ["Ge", "2i", 0.3344, 0.3328, 0.66], ["Cl", "2i", 0.0516, 0.6957, 0.336], ["Cl", "2i", 0.2554, 0.0525, 0.3366], ["Cl", "2i", 0.3036, 0.7479, 0.6649], ["Cl", "2i", 0.3351, 0.3306, 0.9298]]}}, "values": {"formation_energy_eV_per_atom": -1.088, "energy_above_hull_meV_per_atom": 40, "band_gap_eV": 2.15, "gap_is_direct": false, "least_direct_gap_eV": 2.35, "density_g_per_cm3": 3.81, "volume_Å3_per_atom": 24.91, "magnetic_order": "ferromagnetic", "kind_of_order_is_decided_in_this_method": false, "net_moment_μB_per_formula_unit": 3.0, "formation_energy_with_spin_orbit_eV_per_atom": -1.071, "band_gap_with_spin_orbit_eV": 2.15, "dimensions_of_bonding": 3, "is_polar": false, "nearest_neighbours_Å": {"Ge–Cl": 2.25, "Cr–Cl": 2.35, "Tl–Cl": 3.29}, "neighbours": {"Tl": "12 Cl (6 at 3.29 and 6 at 3.79 Å)", "Cr": "6 Cl at 2.35 Å [CrCl₆ octahedron]", "Ge": "4 Cl (1 at 2.25 and 3 at 2.69 Å) [GeCl₄, with angles of 89 and 120°]", "Cl1": "1 Ge at 2.25 Å and 3 Tl at 3.79 Å", "Cl2": "1 Cr at 2.35 Å, 1 Ge at 2.69 Å (Cr–Cl–Ge 105°) and 1 Tl at 3.29 Å"}, "shortest_distances_of_other_pairs_Å": {"Cr–Ge": 4.0}, "lowest_mixture_of_other_formulas": [{"formula": "GeCl4", "space_group": "P2_1/c", "share_of_atoms": 0.417, "formation_energy_eV_per_atom": -1.065, "structure_is_from": "the Materials Project"}, {"formula": "Tl3Cr2Cl9", "space_group": "P6_3/mmc", "share_of_atoms": 0.389, "formation_energy_eV_per_atom": -1.353, "structure_is_from": "Alexandria"}, {"formula": "CrCl3", "space_group": "R-3", "share_of_atoms": 0.111, "formation_energy_eV_per_atom": -1.428, "structure_is_from": "the Materials Project"}, {"formula": "Ge", "share_of_atoms": 0.083}], "energy_above_that_mixture_meV_per_atom": 40}, "notes_on_the_results": {"notes": ["Another state ties with parallel spins, which are shown by convention.", "The lowest orders that were compared lie within 1 meV per magnetic atom of each other, so in this method the crystal would order only below about 10 K, if at all, unless other pairs of spins couple more strongly.", "The crystal's relaxation began in space group P-1 with 12 atoms in the primitive cell, and ended within 0.03 Å of the higher symmetry of space group P-3.", "Through its 12 Cl, Tl shares faces with 2 Cr, and edges with 6 Tl and 6 Ge. Through its 6 Cl, Cr shares faces with 2 Tl, and corners with 6 Ge. Through its 4 Cl, Ge shares edges with 3 Tl, and corners with 3 Cr.", "The magnetic order is undecided, since the lowest states are too close to rank with confidence.", "The gap depends on the order: in r²SCAN+U+rVV10 and on the same k-points, another state, with opposed spins and no net moment, has a gap that is 0.14 eV wider.", "Occupations of the d shells' natural orbitals, out of 1 for each spin, with U = 1 eV on Cr: Cr, majority 0.99 × 3, 0.38 × 2 and minority 0.26 × 2, 0.09, 0.08 × 2.", "The band gap is indirect, from Γ to M. Both edges of the gap belong to the majority spin. The least direct gap within one spin lies at a point near k = (0.27, −0.23, 0.12). Here k is in the reciprocal axes of the conventional cell."]}, "run_times": {"relaxation_and_ground_state": ["The learned potential PET-OMat, first guess at the structure, which DFT may not use (12 atoms): 7 s on 4 vCPUs (AMD EPYC).", "Our DFT code, r²SCAN+U+rVV10 single point, 4 runs (spin-polarised): from 7 s to 15 s (both of those: 24 atoms, 12 k-points, light settings) on 16 vCPUs, summing to 45 s.", "Our DFT code, r²SCAN+U+rVV10 single point, 4 runs (12 atoms, light settings): from 12 s (3×3×3 k-mesh) to 19 s (3×3×3 k-mesh, spin-polarised) on 4 vCPUs (Intel Xeon), summing to 67 s.", "Our DFT code, r²SCAN+U+rVV10 relaxation, 5 runs (spin-polarised): from 17 s (12 atoms, 48 k-points, 11 steps) to 43 s (24 atoms, 72 k-points, 2 steps) on 16 vCPUs, summing to 2.5 min.", "Our DFT code, r²SCAN+U+rVV10 single point with band energies, 4 runs (12 atoms, spin-polarised): from 5 s (3×3×3 k-mesh, bands at 18 k-points) to 51 s (144 k-points, bands at 155 k-points) on 16 vCPUs, summing to 2.3 min.", "Our DFT code, r²SCAN+U+rVV10+SOC single point with band energies (12 atoms, 3×3×3 k-mesh, bands at 18 k-points): 30 s on 16 vCPUs (Intel Xeon).", "Together these used 1.7 vCPU-hours."]}}